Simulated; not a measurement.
{"formula": "ZrMo2O8", "space_group": "P-3m1", "property": "relaxed structure and formation energy", "method": {"name": "r²SCAN+rVV10", "program": "dft", "known_error": "On layered crystals in our tests, it missed measured formation enthalpies by 0.08 eV per atom and volumes by 1.9% on average. Its competing phases and elements may have used one too. Put on one zero, their energies agreed within 0.13 meV per atom in nine of ten, but about one magnetic run in fifty ended in another state."}, "notes": ["A learned potential took the relaxation's first steps, and DFT finished it. No distortion of lower symmetry was looked for, except any that an order of spins or orbitals brings, so the crystal may be unstable against one.", "The hull is built from a list of measured and predicted phases of these elements, in the same method. Most of those were relaxed by a learned potential and then loosely by DFT, which in a few left the potential's cell as it was.", "In our tests the cohesive energies of 22 transition metals missed by 0.4 eV per atom on average, and a compound carries its elements' errors in proportion.", "A label such as O1 counts that element's sites, in the structure's order.", "In a wide-gap oxide of Ti, V, Nb, Ta, Mo or W, the gap in r²SCAN+rVV10 is typically 0 to 15% below the measured edge of absorption, by our tests."], "values": {"formation_energy_eV_per_atom": -2.532, "energy_above_hull_meV_per_atom": 33, "cohesive_energy_eV_per_atom": 6.24, "band_gap_eV": 3.61, "gap_is_direct": false, "least_direct_gap_eV": 3.67, "density_g_per_cm3": 4.07, "volume_Å3_per_atom": 15.26, "magnetic_order": "none", "dimensions_of_bonding": 2, "is_polar": false, "nearest_neighbours_Å": {"Mo–O": 1.7, "Zr–O": 2.08}, "neighbours": {"Zr": "6 O at 2.08 Å [ZrO₆ octahedron]", "Mo": "4 O (1 at 1.70 and 3 at 1.79 Å) [MoO₄ tetrahedron]", "O1": "1 Mo at 1.70 Å", "O2": "1 Mo at 1.79 Å and 1 Zr at 2.08 Å (Mo–O–Zr 164°)"}, "shortest_distances_of_other_pairs_Å": {"Zr–Mo": 3.83}, "lowest_mixture_of_other_formulas": [{"formula": "MoO3", "space_group": "P2_1/c", "share_of_atoms": 0.727, "formation_energy_eV_per_atom": -2.094}, {"formula": "ZrO2", "space_group": "P2_1/c", "share_of_atoms": 0.273, "formation_energy_eV_per_atom": -3.802, "structure_is_from": "the Materials Project"}], "energy_above_that_mixture_meV_per_atom": 27}, "measured": ["Measured on Zr(MoO4)2 (phase not stated): density 3.9 g/cm³.", "Measured on ZrMo2O8 (C2/c): volume 13.00 Å³/atom (diffraction)."], "structure": {"cell": {"a": 5.922, "c": 5.526}, "sites": [["Zr", "1a", 0, 0, 0], ["Mo", "2d", "1/3", "2/3", 0.3111], ["O", "2d", "1/3", "2/3", 0.6188], ["O", "6i", 0.1677, 0.8323, 0.2109]], "relaxed_in": "r²SCAN+rVV10", "before_relaxation": {"source": "a calculated one from the Materials Project", "space_group": "P-3m1", "cell": {"a": 5.88, "c": 6.012}, "sites": [["Zr", "1a", 0, 0, 0], ["Mo", "2d", "1/3", "2/3", 0.295], ["O", "2d", "1/3", "2/3", 0.5773], ["O", "6i", 0.1677, 0.8323, 0.1974]]}}, "notes_on_the_results": {"notes": ["Through its 6 O, Zr shares corners with 6 Mo. Through its 4 O, Mo shares corners with 3 Zr.", "The strongest bonds, judged by their lengths, form layers, and the shortest contact between those is O–O at 3.11 Å.", "The formation energy is relative to ω-Zr (lower in r²SCAN+rVV10 than its usual form), bcc Mo and O₂ molecules.", "The crystal lies 33 meV per atom above another structure of this formula, a measured one (COD 1540280) in space group C2/c. That structure has a formation energy of −2.566 eV per atom and 12.9 Å³ per atom, and is listed with 22 atoms in its primitive cell. On its own mesh of k-points, that structure's gap is 3.3 eV in r²SCAN+rVV10.", "The MoO₃ in the mixture lies 24 meV per atom below a measured form, which is in space group Pnma (COD 9014987).", "No moments survive from a start with parallel spins.", "The band gap is indirect, from a point near k = (0, 0.3, 0.15) to Γ. The least direct gap lies at Γ. Here k is in the reciprocal axes of the conventional cell."]}, "run_times": {"relaxation_and_ground_state": ["r²SCAN+rVV10 single point (11 atoms, 4×4×4 k-mesh, spin-polarised): 9 s on 4 vCPUs (AMD EPYC).", "r²SCAN+rVV10 relaxation, 2 runs (11 atoms, 4×4×4 k-mesh): 4 s (2 steps) and 12 s (10 steps) on 4 vCPUs (AMD EPYC).", "r²SCAN+rVV10 relaxation (11 atoms, 336 k-points, 2 steps): 9 s on 16 vCPUs (AMD EPYC).", "r²SCAN+rVV10 single point with band energies, 2 runs (11 atoms, 4×4×4 k-mesh): 5 s (bands at 15 k-points) and 7 s (bands at 52 k-points) on 4 vCPUs (AMD EPYC).", "Together these used 4.9 vCPU-minutes."]}}